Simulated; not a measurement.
{"formula": "K4WO5", "space_group": "P-1", "property": "electric field gradients and quadrupole couplings", "method": {"name": "r²SCAN", "program": "our DFT code", "known_error": "In our tests on 74 crystals, 83 quadrupole couplings of various elements lay typically 10% from the measured ones, and within 25% four times in five, though small ones can be far off."}, "notes": ["The gradients are for atoms at rest. Vzz is the tensor's principal value of largest size. A coupling is the size of eQVzz/h, for the isotope's tabulated quadrupole moment Q (Stone, IAEA, INDC(NDS)-0833, 2021). A site's number counts its element's sites in the structure's order.", "Spin–orbit coupling is left out, which can move the gradients at and beside W. In our tests it moved some heavy elements' by next to nothing, and Bi's in Bi₂Se₃ by over half.", "We haven't compared a gradient at W1, W2 and W3 with measurement, so the known error doesn't cover it.", "The remaining notes are on the crystal's structure and ground state.", "In a wide-gap oxide of Ti, V, Nb, Ta, Mo or W, the gap in r²SCAN is typically 0 to 15% below the measured edge of absorption, by our tests."], "caution": "Some of these results are doubtful; see the notes after them.", "structure": {"cell": {"a": 6.262, "b": 10.2, "c": 16.892, "alpha": 94.39, "beta": 92.46, "gamma": 96.2}, "sites": [["K", "2i", 0.0098, 0.0091, 0.179], ["K", "2i", 0.0583, 0.579, 0.4163], ["K", "2i", 0.0776, 0.1916, 0.0044], ["K", "2i", 0.0787, 0.349, 0.2184], ["K", "2i", 0.2304, 0.5385, 0.0574], ["K", "2i", 0.2457, 0.9538, 0.4284], ["K", "2i", 0.2669, 0.4073, 0.8519], ["K", "2i", 0.28, 0.1148, 0.6541], ["K", "2i", 0.4308, 0.9102, 0.0942], ["K", "2i", 0.4449, 0.1613, 0.29], ["K", "2i", 0.4466, 0.5006, 0.6791], ["K", "2i", 0.459, 0.2968, 0.4957], ["W", "2i", 0.0624, 0.7755, 0.5922], ["W", "2i", 0.2177, 0.7315, 0.2489], ["W", "2i", 0.3982, 0.7444, 0.9025], ["O", "2i", 0.037, 0.8827, 0.6836], ["O", "2i", 0.0496, 0.3088, 0.7127], ["O", "2i", 0.072, 0.1815, 0.499], ["O", "2i", 0.0888, 0.7578, 0.1461], ["O", "2i", 0.1387, 0.6362, 0.9238], ["O", "2i", 0.1851, 0.3367, 0.3804], ["O", "2i", 0.2119, 0.6287, 0.5815], ["O", "2i", 0.2715, 0.8968, 0.9264], ["O", "2i", 0.3238, 0.8833, 0.573], ["O", "2i", 0.342, 0.1578, 0.125], ["O", "2i", 0.3423, 0.5908, 0.2057], ["O", "2i", 0.3529, 0.9026, 0.2523], ["O", "2i", 0.3583, 0.7166, 0.3505], ["O", "2i", 0.3706, 0.6618, 0.8012], ["O", "2i", 0.4598, 0.3199, 0.013]], "relaxed_in": "r²SCAN", "starting_structure": "a calculated one from the Materials Project"}, "values": {"sites": {"K1": {"Vzz_1e21_V_per_m2": 2.03, "asymmetry": 0.8, "Vzz_axis": "towards a neighbouring O", "isotope": "39K", "quadrupole_coupling_size_MHz": 2.96, "highest_NQR_line_MHz": 1.63}, "K2": {"Vzz_1e21_V_per_m2": -3.77, "asymmetry": 0.29, "Vzz_axis": "at 22° to its shortest bond (to O)", "isotope": "39K", "quadrupole_coupling_size_MHz": 5.5, "highest_NQR_line_MHz": 2.79}, "K3": {"Vzz_1e21_V_per_m2": 3.33, "asymmetry": 0.74, "Vzz_axis": "at 36° to its shortest bond (to O)", "isotope": "39K", "quadrupole_coupling_size_MHz": 4.86, "highest_NQR_line_MHz": 2.64}, "K4": {"Vzz_1e21_V_per_m2": 2.72, "asymmetry": 0.85, "Vzz_axis": "at 86° to its shortest bond (to O)", "isotope": "39K", "quadrupole_coupling_size_MHz": 3.96, "highest_NQR_line_MHz": 2.21}, "K5": {"Vzz_1e21_V_per_m2": -2.54, "asymmetry": 0.32, "Vzz_axis": "at 37° to its shortest bond (to O)", "isotope": "39K", "quadrupole_coupling_size_MHz": 3.7, "highest_NQR_line_MHz": 1.88}, "K6": {"Vzz_1e21_V_per_m2": 1.83, "asymmetry": 0.98, "isotope": "39K", "quadrupole_coupling_size_MHz": 2.67, "highest_NQR_line_MHz": 1.53}, "K7": {"Vzz_1e21_V_per_m2": -2.8, "asymmetry": 0.99, "isotope": "39K", "quadrupole_coupling_size_MHz": 4.08, "highest_NQR_line_MHz": 2.35}, "K8": {"Vzz_1e21_V_per_m2": 3.17, "asymmetry": 0.98, "isotope": "39K", "quadrupole_coupling_size_MHz": 4.63, "highest_NQR_line_MHz": 2.66}, "K9": {"Vzz_1e21_V_per_m2": 4.19, "asymmetry": 0.69, "Vzz_axis": "at 76° to its shortest bond (to O)", "isotope": "39K", "quadrupole_coupling_size_MHz": 6.11, "highest_NQR_line_MHz": 3.28}, "K10": {"Vzz_1e21_V_per_m2": 1.88, "asymmetry": 0.52, "Vzz_axis": "at 77° to its shortest bond (to O)", "isotope": "39K", "quadrupole_coupling_size_MHz": 2.75, "highest_NQR_line_MHz": 1.43}, "K11": {"Vzz_1e21_V_per_m2": -3.89, "asymmetry": 0.74, "Vzz_axis": "at 33° to its shortest bond (to O)", "isotope": "39K", "quadrupole_coupling_size_MHz": 5.66, "highest_NQR_line_MHz": 3.08}, "K12": {"Vzz_1e21_V_per_m2": 4.14, "asymmetry": 0.58, "Vzz_axis": "at 86° to its shortest bond (to O)", "isotope": "39K", "quadrupole_coupling_size_MHz": 6.03, "highest_NQR_line_MHz": 3.18}, "W1": {"Vzz_1e21_V_per_m2": -29.1, "asymmetry": 0.86}, "W2": {"Vzz_1e21_V_per_m2": -26.6, "asymmetry": 0.59}, "W3": {"Vzz_1e21_V_per_m2": -31.7, "asymmetry": 0.52}, "O1": {"Vzz_1e21_V_per_m2": -4.14, "asymmetry": 0.4, "isotope": "17O", "quadrupole_coupling_size_MHz": 2.56, "highest_NQR_line_MHz": 0.747}, "O2": {"Vzz_1e21_V_per_m2": -3.71, "asymmetry": 0.69, "isotope": "17O", "quadrupole_coupling_size_MHz": 2.3, "highest_NQR_line_MHz": 0.64}, "O3": {"Vzz_1e21_V_per_m2": -3.65, "asymmetry": 0.79, "isotope": "17O", "quadrupole_coupling_size_MHz": 2.26, "highest_NQR_line_MHz": 0.618}, "O4": {"Vzz_1e21_V_per_m2": -1.06, "asymmetry": 0.42, "isotope": "17O", "quadrupole_coupling_size_MHz": 0.653, "highest_NQR_line_MHz": 0.19}, "O5": {"Vzz_1e21_V_per_m2": -1.09, "asymmetry": 0.45, "isotope": "17O", "quadrupole_coupling_size_MHz": 0.672, "highest_NQR_line_MHz": 0.195}, "O6": {"Vzz_1e21_V_per_m2": 0.88, "asymmetry": 0.58, "isotope": "17O", "quadrupole_coupling_size_MHz": 0.542, "highest_NQR_line_MHz": 0.154}, "O7": {"Vzz_1e21_V_per_m2": -4.9, "asymmetry": 0.65, "isotope": "17O", "quadrupole_coupling_size_MHz": 3.03, "highest_NQR_line_MHz": 0.851}, "O8": {"Vzz_1e21_V_per_m2": -4.09, "asymmetry": 0.81, "isotope": "17O", "quadrupole_coupling_size_MHz": 2.53, "highest_NQR_line_MHz": 0.691}, "O9": {"Vzz_1e21_V_per_m2": -1.05, "asymmetry": 0.94, "isotope": "17O", "quadrupole_coupling_size_MHz": 0.651, "highest_NQR_line_MHz": 0.174}, "O10": {"Vzz_1e21_V_per_m2": 0.88, "asymmetry": 0.71, "isotope": "17O", "quadrupole_coupling_size_MHz": 0.544, "highest_NQR_line_MHz": 0.151}, "O11": {"Vzz_1e21_V_per_m2": -3.9, "asymmetry": 0.52, "isotope": "17O", "quadrupole_coupling_size_MHz": 2.41, "highest_NQR_line_MHz": 0.69}, "O12": {"Vzz_1e21_V_per_m2": -4.6, "asymmetry": 0.32, "isotope": "17O", "quadrupole_coupling_size_MHz": 2.85, "highest_NQR_line_MHz": 0.838}, "O13": {"Vzz_1e21_V_per_m2": -0.95, "asymmetry": 0.36, "isotope": "17O", "quadrupole_coupling_size_MHz": 0.585, "highest_NQR_line_MHz": 0.171}, "O14": {"Vzz_1e21_V_per_m2": -4.58, "asymmetry": 0.46, "isotope": "17O", "quadrupole_coupling_size_MHz": 2.83, "highest_NQR_line_MHz": 0.818}, "O15": {"Vzz_1e21_V_per_m2": -4.53, "asymmetry": 0.65, "isotope": "17O", "quadrupole_coupling_size_MHz": 2.8, "highest_NQR_line_MHz": 0.787}}}, "ground_state": {"method": "r²SCAN", "program": "our DFT code", "energy_above_hull_meV_per_atom": 0, "magnetic_order": "none"}, "notes_on_the_results": {"notes": ["Where the asymmetry is near 1, Vzz's sign and axis say little.", "The remaining notes are on the crystal's structure and ground state.", "Only estimates put some other structures of this formula higher, so one may still be lower. They rest partly on a stored DFT result in VASP's r²SCAN+rVV10, shifted by a fit to the scale of our DFT code's r²SCAN, and partly on a structure that a learned potential relaxed, and DFT didn't."]}, "run_times": {"this_property": ["Our DFT code, r²SCAN single point with electric field gradients (60 atoms, 40 k-points): 39 s on 16 vCPUs (AMD EPYC)."]}}